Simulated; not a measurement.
{"material": "amorphous SiO₂/largely crystalline HfO₂ with an oxide layer of 75% Sc and 25% Be", "family": "dipole layers between amorphous silica and largely crystalline hafnia", "design": {"dopant": "Be", "codopant": "Sc", "share": 75}, "added_cations_1e14_per_cm2": {"Be": 1.81, "Sc": 5.44}, "method": "Learned potentials made this structure. NEP89 quenched the two films, and PET-MAD relaxed them, and then, with every mass set to 25 u, melted the middle of the stack at 5000 K, held it at 3200 K for 4.5 ps, cooled it to 1400 K in 9 ps and then to 100 K, and relaxed it. r²SCAN at 500 eV (PAW, Γ point, dipole correction) then relaxed it for up to 12 steps, towards 0.12 eV/Å. Atoms tagged 0 stayed where the potentials put them, and those tagged 2 moved as one body. The undoped stacks' and crystalline oxides' values were calculated beforehand in the DFT code, with the same PAW files. A threshold shift is the vacuum step of a blank, which is the same stack with a layer of HfO₂, less this stack's.", "check_against_measurements": "This method missed its check: for six elements, differences between mean shifts were 0.32 V off, where 0.25 was allowed and predicting no change gives 0.44. That supports a large change's direction, and not its size. The other quantities are unchecked. No measured shift was compared for Be. Measured with Sc alone, in other stacks: −0.05 V for a whole film of its oxide, with fixed charge taken out (Adachi et al., ECS Transactions 11(4), 157, 2007).", "limits": "There is no silicon channel, gate metal or fixed charge, and the layer was put at the interface by hand. The potentials have no explicit long-range electrostatics. PET-MAD's energies favour large dipoles more than r²SCAN's do, so it probably exaggerates differences between layers. The slab's free faces can set its gap. The melt's height is fixed by an assumed volume for each oxide, which the added thickness mostly repeats.", "note": "This is one small glass. Its step scatters from glass to glass by 0.6 to 1.2 V, depending on the layer, so only the mean of many is a prediction. A state's shares are as the DFT code divides it among the atoms, and another division would give other shares.", "zero_of_the_shifts": "The blank only adds HfO₂ to HfO₂, which should shift nothing, yet its vacuum step lies 0.26 ± 0.05 V from that of the stack with no layer, for an unknown cause. So the zero of these shifts is unsure by about that much, and those from the blank were mostly more negative than the measured ones. This layer's mean shift is negative from the blank and positive from the stack with no layer, so the calculation doesn't show which way it moves a threshold.", "threshold_shift_of_all_cells_V": {"mean": -0.103, "standard_error": 0.061, "cells": 128, "mean_from_the_stack_with_no_layer": 0.162}, "r2SCAN": {"vacuum_step_hafnia_less_silica_eV": -1.754, "slab_gap_eV": 3.67, "highest_filled_state_shares": {"O": 0.95, "Si": 0.04, "Hf": 0.0, "Sc": 0.01, "Be": 0.0}, "lowest_empty_state_shares": {"O": 0.42, "Si": 0.0, "Hf": 0.38, "Sc": 0.2, "Be": 0.0}, "threshold_shift_V": 0.058, "largest_force_left_eV_per_angstrom": 0.115, "dopants": {"Be": {"effective_coordination_number": 3.43, "oxygen_bond_angstrom": 1.589, "share_of_its_oxygens_on_Si": 0.43, "share_of_its_oxygens_on_Hf": 0.57}, "Sc": {"effective_coordination_number": 4.27, "oxygen_bond_angstrom": 2.034, "share_of_its_oxygens_on_Si": 0.43, "share_of_its_oxygens_on_Hf": 0.65}}, "Si_O_Si_bridges": 40, "oxygens_on_one_Si": 16, "O_O_bonds": 0}, "structure_from_the_learned_potentials": {"cell_angstrom": [10.5, 10.5, 28.0], "elements": "O O O O O Si Si O O O O O O O Si O O Si O O O Si Si Si Si O O Si O O O Si O Si O O O O O O O Si O O O Si O Si O O Si Si O O Si O Si O O Si Si O O O Si O Si O O Si O Si O O O O Hf Hf O Hf Hf O O O O O O O O Hf O O Hf Hf O Hf O Hf Hf O O O Hf O Hf Hf O Hf O Hf O O O O Hf O Hf Hf O Hf O Hf O Hf O O O O O O O O O O O O O O O Hf Hf Hf O O Sc O O O Sc Be Sc O O O Sc O O O Be O Sc Sc O", "tags": "0001000011000001111000010111010011111001001001101011111011010011100111102112122122111112222121222111112112221121221212221112111222121122212121121111111111111111111", "positions_angstrom": [[8.595, 2.858, 5.06], [7.49, 2.323, 7.37], [4.572, 2.184, 7.655], [5.196, 6.39, 11.49], [8.938, 7.068, 8.312], [7.246, 3.088, 5.961], [4.482, 1.883, 6.066], [7.182, 4.684, 6.244], [7.388, 0.379, 11.959], [5.018, 0.159, 9.129], [0.291, 10.341, 7.725], [3.583, 8.041, 5.608], [9.866, 8.601, 6.019], [5.073, 6.066, 6.173], [10.054, 2.414, 5.662], [10.237, 3.842, 11.446], [2.649, 6.142, 12.202], [4.977, 1.769, 9.208], [3.769, 2.295, 10.177], [5.875, 2.416, 5.382], [7.478, 7.368, 6.21], [3.532, 6.531, 6.212], [8.811, 2.454, 8.292], [5.697, 7.852, 11.056], [6.568, 6.095, 6.747], [8.995, 3.777, 9.148], [2.764, 9.937, 10.302], [3.886, 2.606, 11.787], [2.935, 6.519, 7.733], [3.393, 5.17, 9.85], [10.207, 0.818, 5.324], [3.209, 9.513, 6.196], [8.072, 4.103, 15.033], [1.894, 9.962, 11.638], [2.462, 2.609, 12.516], [1.729, 9.788, 15.371], [8.994, 1.163, 9.215], [2.65, 5.409, 5.399], [6.499, 6.269, 8.368], [6.35, 2.183, 10.095], [4.184, 0.282, 5.821], [2.167, 3.931, 5.94], [0.819, 5.323, 9.405], [8.343, 9.506, 7.837], [10.048, 2.59, 7.273], [7.803, 6.674, 9.386], [2.787, 10.396, 12.923], [9.527, 10.202, 8.734], [8.721, 5.78, 10.405], [0.786, 3.398, 5.236], [3.872, 5.481, 11.363], [2.879, 0.048, 14.529], [9.694, 9.325, 10.04], [4.638, 8.277, 9.91], [2.5, 6.443, 13.799], [2.064, 4.099, 7.574], [3.872, 9.528, 9.238], [3.646, 7.465, 14.285], [1.741, 9.798, 5.6], [9.938, 4.717, 10.068], [8.673, 8.107, 7.043], [3.147, 9.31, 7.798], [1.019, 8.693, 12.028], [5.838, 8.677, 12.48], [9.915, 7.123, 14.195], [3.262, 2.797, 5.535], [2.335, 5.307, 8.645], [7.163, 7.783, 10.384], [5.127, 1.658, 12.324], [6.662, 1.819, 11.7], [3.572, 3.831, 16.674], [0.245, 10.005, 6.135], [3.828, 2.807, 22.873], [4.826, 2.864, 19.265], [7.719, 7.028, 18.111], [1.386, 2.806, 22.934], [4.196, 1.004, 18.696], [2.536, 4.556, 22.508], [9.036, 8.055, 20.919], [9.351, 8.166, 18.561], [10.447, 6.305, 21.409], [9.077, 9.811, 22.869], [0.038, 6.507, 19.235], [5.864, 4.935, 17.136], [7.484, 2.932, 12.638], [5.618, 8.336, 16.683], [5.701, 2.899, 14.766], [9.076, 2.81, 22.872], [6.635, 2.808, 22.926], [2.535, 1.055, 22.507], [6.316, 1.058, 21.108], [0.745, 3.525, 16.841], [7.782, 4.557, 22.5], [5.429, 8.183, 14.694], [1.386, 9.804, 22.932], [10.449, 2.807, 21.403], [9.038, 1.064, 20.916], [9.208, 2.882, 16.335], [8.972, 0.934, 18.804], [10.429, 9.87, 19.217], [9.975, 0.667, 13.598], [7.816, 9.627, 18.721], [2.535, 8.054, 22.509], [9.456, 8.655, 13.857], [2.012, 3.377, 15.316], [5.197, 6.308, 21.399], [6.312, 4.558, 21.109], [7.782, 8.057, 22.501], [2.411, 0.854, 17.983], [1.194, 9.977, 17.268], [3.788, 1.058, 20.922], [1.028, 6.84, 14.318], [6.636, 6.308, 22.925], [3.829, 9.81, 22.879], [0.334, 4.51, 18.574], [3.787, 8.062, 20.922], [4.298, 4.59, 18.415], [7.785, 1.058, 22.499], [1.064, 1.057, 21.118], [10.451, 9.805, 21.402], [0.142, 3.348, 14.255], [7.678, 5.759, 16.429], [4.822, 6.564, 19.158], [5.198, 2.807, 21.4], [0.757, 0.619, 11.34], [4.406, 10.081, 14.862], [10.354, 2.703, 19.299], [1.062, 4.558, 21.122], [1.388, 6.305, 22.94], [3.831, 6.308, 22.876], [5.415, 0.958, 17.226], [6.636, 9.808, 22.927], [9.098, 4.652, 17.471], [2.129, 8.407, 17.996], [9.033, 4.564, 20.917], [3.784, 4.562, 20.919], [9.077, 6.307, 22.881], [9.992, 0.926, 16.791], [1.064, 8.052, 21.12], [9.084, 10.297, 15.08], [5.197, 9.808, 21.403], [6.094, 8.251, 18.51], [9.343, 6.184, 13.029], [6.313, 8.059, 21.11], [5.839, 0.98, 15.418], [2.944, 4.999, 14.503], [4.994, 9.736, 19.33], [7.015, 9.76, 14.476], [2.54, 7.196, 19.312], [7.207, 2.886, 14.315], [9.092, 4.334, 13.126], [2.741, 1.608, 14.995], [4.44, 4.117, 12.011], [9.854, 8.927, 16.794], [0.564, 2.19, 12.486], [2.332, 5.278, 18.596], [8.018, 2.253, 17.812], [6.231, 6.311, 14.926], [6.766, 9.854, 12.892], [7.928, 1.579, 15.158], [9.812, 9.668, 11.947], [4.963, 4.621, 15.314], [9.168, 6.699, 15.567]]}, "structure_after_r2SCAN": {"cell_angstrom": [10.5, 10.5, 28.0], "elements": "O O O O O Si Si O O O O O O O Si O O Si O O O Si Si Si Si O O Si O O O Si O Si O O O O O O O Si O O O Si O Si O O Si Si O O Si O Si O O Si Si O O O Si O Si O O Si O Si O O O O Hf Hf O Hf Hf O O O O O O O O Hf O O Hf Hf O Hf O Hf Hf O O O Hf O Hf Hf O Hf O Hf O O O O Hf O Hf Hf O Hf O Hf O Hf O O O O O O O O O O O O O O O Hf Hf Hf O O Sc O O O Sc Be Sc O O O Sc O O O Be O Sc Sc O", "tags": "0001000011000001111000010111010011111001001001101011111011010011100111102112122122111112222121222111112112221121221212221112111222121122212121121111111111111111111", "positions_angstrom": [[8.595, 2.858, 5.06], [7.49, 2.323, 7.37], [4.572, 2.184, 7.655], [5.128, 6.463, 11.494], [8.938, 7.068, 8.312], [7.246, 3.088, 5.961], [4.482, 1.883, 6.066], [7.182, 4.684, 6.244], [7.299, 0.514, 11.846], [4.959, 0.205, 9.214], [0.291, 10.341, 7.725], [3.583, 8.041, 5.608], [9.866, 8.601, 6.019], [5.073, 6.066, 6.173], [10.054, 2.414, 5.662], [10.195, 3.929, 11.368], [2.511, 6.298, 12.019], [4.891, 1.816, 9.209], [3.678, 2.358, 10.163], [5.875, 2.416, 5.382], [7.478, 7.368, 6.21], [3.532, 6.531, 6.212], [8.811, 2.454, 8.292], [5.642, 7.896, 10.983], [6.568, 6.095, 6.747], [8.969, 3.814, 9.094], [2.683, 9.903, 10.256], [3.776, 2.714, 11.763], [2.935, 6.519, 7.733], [3.402, 5.16, 9.825], [10.207, 0.818, 5.324], [3.209, 9.513, 6.196], [7.856, 4.384, 14.784], [1.768, 10.086, 11.538], [2.329, 2.789, 12.441], [1.509, 10.007, 15.179], [8.986, 1.164, 9.22], [2.65, 5.409, 5.399], [6.499, 6.269, 8.368], [6.259, 2.307, 10.026], [4.184, 0.282, 5.821], [2.167, 3.931, 5.94], [0.806, 5.376, 9.359], [8.343, 9.506, 7.837], [10.048, 2.59, 7.273], [7.782, 6.698, 9.373], [2.634, 10.667, 12.775], [9.527, 10.202, 8.734], [8.68, 5.784, 10.386], [0.786, 3.398, 5.236], [3.796, 5.57, 11.332], [2.677, 0.273, 14.383], [9.657, 9.286, 10.01], [4.611, 8.265, 9.805], [2.266, 6.666, 13.597], [2.064, 4.099, 7.574], [3.834, 9.55, 9.229], [3.408, 7.692, 14.076], [1.741, 9.798, 5.6], [9.92, 4.768, 9.984], [8.673, 8.107, 7.043], [3.147, 9.31, 7.798], [0.921, 8.844, 12.049], [5.706, 8.833, 12.33], [9.688, 7.333, 14.065], [3.262, 2.797, 5.535], [2.335, 5.307, 8.645], [7.132, 7.798, 10.375], [5.037, 1.759, 12.29], [6.557, 1.947, 11.613], [3.33, 4.072, 16.453], [0.245, 10.005, 6.135], [3.448, 3.132, 22.571], [4.514, 3.172, 18.988], [7.416, 7.319, 17.866], [1.007, 3.131, 22.632], [3.913, 1.324, 18.387], [2.156, 4.881, 22.206], [8.656, 8.38, 20.617], [9.034, 8.469, 18.257], [10.068, 6.63, 21.107], [8.697, 10.136, 22.568], [-0.266, 6.831, 18.941], [5.576, 5.245, 16.907], [7.339, 3.115, 12.474], [5.294, 8.544, 16.469], [5.501, 3.201, 14.565], [8.696, 3.135, 22.57], [6.255, 3.133, 22.625], [2.155, 1.38, 22.205], [5.936, 1.383, 20.806], [0.501, 3.821, 16.619], [7.402, 4.882, 22.199], [5.186, 8.411, 14.491], [1.006, 10.129, 22.63], [10.069, 3.132, 21.101], [8.659, 1.389, 20.614], [8.998, 3.175, 16.056], [8.643, 1.249, 18.504], [10.103, 10.18, 18.931], [9.82, 0.837, 13.427], [7.499, 9.923, 18.424], [2.155, 8.379, 22.207], [9.201, 8.851, 13.704], [1.792, 3.601, 15.131], [4.817, 6.633, 21.097], [5.932, 4.883, 20.808], [7.403, 8.382, 22.199], [2.114, 1.199, 17.714], [0.908, 10.31, 17.037], [3.408, 1.383, 20.62], [0.8, 7.033, 14.152], [6.256, 6.633, 22.623], [3.449, 10.135, 22.577], [0.042, 4.815, 18.314], [3.407, 8.387, 20.62], [4.003, 4.903, 18.156], [7.405, 1.383, 22.197], [0.684, 1.382, 20.816], [10.071, 10.13, 21.101], [-0.099, 3.494, 14.102], [7.407, 6.016, 16.225], [4.496, 6.875, 18.902], [4.818, 3.132, 21.098], [0.646, 0.728, 11.168], [4.197, 10.296, 14.692], [10.014, 3.01, 19.013], [0.682, 4.883, 20.82], [1.008, 6.63, 22.638], [3.451, 6.633, 22.574], [5.132, 1.246, 16.93], [6.256, 10.133, 22.625], [8.814, 4.902, 17.237], [1.787, 8.724, 17.768], [8.653, 4.889, 20.615], [3.404, 4.887, 20.617], [8.697, 6.632, 22.579], [9.746, 1.232, 16.546], [0.684, 8.377, 20.818], [8.819, 10.546, 14.886], [4.817, 10.134, 21.102], [5.786, 8.545, 18.279], [9.11, 6.385, 12.916], [5.933, 8.384, 20.808], [5.603, 1.262, 15.128], [2.685, 5.23, 14.314], [4.662, 10.05, 19.034], [6.792, 9.968, 14.324], [2.178, 7.473, 19.044], [7.001, 3.159, 14.114], [8.922, 4.522, 12.908], [2.544, 1.823, 14.867], [4.339, 4.222, 12.036], [9.549, 9.26, 16.511], [0.443, 2.28, 12.373], [2.028, 5.578, 18.298], [7.716, 2.54, 17.485], [6.011, 6.556, 14.694], [6.624, 10.002, 12.751], [7.697, 1.842, 14.891], [9.694, 9.79, 11.868], [4.713, 4.898, 15.067], [8.965, 6.955, 15.459]]}, "run_times": ["melt and quench of 2 cells with the learned potential PET-MAD, 64 runs (163 atoms): 2,626 to 5,977 s each on 4 vCPUs (AMD EPYC, Intel Xeon).", "r²SCAN relaxation, 128 runs (163 atoms): 97 to 1,027 s each on 16 vCPUs (AMD EPYC, Intel Xeon).", "HSE06 single point, 4 runs (163 atoms): 608 to 987 s each on 16 vCPUs (AMD EPYC, Intel Xeon)."]}